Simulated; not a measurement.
{"formula": "Ge1.5Si1.5N4", "space_group": "P6_3/m", "property": "random alloy", "of": {"alloy": "(Ge1-xSix)3N4", "x": 0.5}, "method": {"name": "r²SCAN on a special quasirandom cell of 126 atoms, at 0 K and without the entropy of mixing; the gap is HSE06's without spin–orbit coupling, self-consistent on one k-point, plus what a dense mesh adds in the end members, and with degenerate band edges averaged", "program": "The DFT code, and icet 4.0 for the arrangement", "known_error": "In our tests on crystals other than halides to which it gave 4 to 6 eV, HSE06 missed 14 measured band gaps by 0.4 eV on average, nearly always too narrow, and 28 edges of absorption by as much, either way; in 15 alloys, mostly of tetrahedral semiconductors, its bowing was 0.2 eV off on average."}, "notes": ["The distances are means over each shared site's 4 nearest atoms.", "The formation energy is relative to diamond Ge, diamond Si and N₂ molecules.", "Coordinates of k are in the reciprocal axes of the conventional cell."], "values": {"band_gap_eV": 4.86, "band_gap_with_spin_orbit_eV": 4.86, "gap_type": "indirect", "valence_top_at": "near k = (0, 0, 0.17)", "conduction_bottom_at": "Γ", "least_direct_gap_eV": 4.92, "end_members_gaps_in_this_structure_eV": {"Ge3N4": 3.7, "Si3N4": 5.77}, "mixing_energy_meV_per_atom": 8.6, "interaction_parameter_eV_per_shared_site": 0.08, "formation_energy_eV_per_atom": -0.715, "density_g_per_cm3": 4.34, "volume_Å3_per_atom": 11.32, "volume_above_vegards_law_percent": -0.2, "mean_nearest_neighbour_distances_Å": {"Ge–N": 1.83, "Si–N": 1.74}}, "structure": {"cell": {"a": 7.821, "c": 2.991}, "sites": [[{"Ge": 0.5, "Si": 0.5}, "6h", 0.1734, 0.4061, 0.25], ["N", "2c", "1/3", "2/3", 0.25], ["N", "6h", 0.3302, 0.3006, 0.25]], "relaxed_in": "r²SCAN", "starting_structure": "one between the relaxed Ge3N4 and Si3N4, both begun in the structure of Ge3N4, which is a calculated one from the Materials Project"}, "ground_state": {"method": "r²SCAN", "program": "dft", "energy_above_hull_meV_per_atom": 9}, "notes_on_the_results": {"notes": ["The bowing is of the gap from near k = (0, 0, 0.17) to Γ, which is 3.77 eV in Ge3N4 and 5.77 in Si3N4.", "The structure is the supercell's average, in Ge3N4's symmetry, and the atoms lie up to 0.14 Å from its sites. A learned potential took the relaxation's first steps, and DFT finished it."]}, "run_times": {"this_property": ["r²SCAN single point, 2 runs (14 atoms): 8 s (72 k-points, spin-polarised) and 11 s (300 k-points) on 4 vCPUs (AMD EPYC).", "r²SCAN relaxation (14 atoms, 72 k-points, 4 steps): 9 s on 4 vCPUs (AMD EPYC).", "r²SCAN single point with band energies, 2 runs (14 atoms, 72 k-points): 7 s (bands at 3 k-points) and 12 s (bands at 67 k-points) on 4 vCPUs (AMD EPYC).", "The learned potential PET-MAD, first guess at the structure, which DFT may not use (14 atoms): 14 s on 4 vCPUs (AMD EPYC).", "r²SCAN single point, 4 runs (14 atoms): from 8 s (72 k-points, spin-polarised) to 11 s (72 k-points) on 4 vCPUs (AMD EPYC), summing to 37 s.", "r²SCAN relaxation (14 atoms, 72 k-points, 4 steps): 9 s on 4 vCPUs (AMD EPYC).", "r²SCAN relaxation (126 atoms, 2×2×2 k-mesh, 4 steps): 82 s on 16 vCPUs (AMD EPYC).", "r²SCAN single point with band energies, 4 runs (14 atoms): from 5 s (9 k-points, bands at 4 k-points) to 12 s (72 k-points, bands at 65 k-points) on 4 vCPUs (AMD EPYC), summing to 29 s.", "r²SCAN single point with band energies (126 atoms, 1 k-point, bands at 2 k-points): 20 s on 16 vCPUs (AMD EPYC).", "The learned potential PET-MAD, relaxations of the shaken end members, with the choice of their supercell (126 atoms): 65 s on 4 vCPUs (AMD EPYC).", "HSE06 single point with band energies, 4 runs (14 atoms, bands at 4 k-points): from 12 s (63 k-points) to 37 s (9 k-points) on 16 vCPUs (AMD EPYC), summing to 85 s.", "icet and the learned potential PET-MAD, search for a special quasirandom structure, and its relaxation to start DFT from (126 atoms): 70 s on 4 vCPUs (AMD EPYC).", "r²SCAN+SOC single point with band energies, 2 runs (14 atoms, 9 k-points, bands at 4 k-points): 9 to 12 s each on 4 vCPUs (AMD EPYC).", "HSE06 single point with unfolded bands (126 atoms, 1 k-point, bands at 2 k-points): 15 min on 16 vCPUs (AMD EPYC).", "Together these used 5.2 vCPU-hours.", "Its runs, timed or not, include those on its pure end members."]}}